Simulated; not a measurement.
{"formula": "Y6SnTe3Se2", "space_group": "C2/m", "property": "band gap", "method": {"name": "HSE06, without phonons or spin–orbit coupling, but for the values that name the coupling", "program": "dft", "known_error": "In our tests HSE06 closed several narrow gaps, of up to 0.3 eV, and an optical one of 0.75 eV. A zero can also be false where the real crystal has a lower symmetry."}, "notes": ["The calculation keeps the crystal's symmetry, so it could miss a gap that needs orbitals or charges to order, or atoms to pair."], "structure": {"cell": {"a": 7.337, "b": 12.687, "c": 7.479, "beta": 109.03}, "sites": [["Y", "4i", 0.2659, 0, 0.7763], ["Y", "8j", 0.2455, 0.1699, 0.226], ["Sn", "2a", 0, 0, 0], ["Te", "2d", 0, 0.5, 0.5], ["Te", "4h", 0, 0.1644, 0.5], ["Se", "4g", 0, 0.3329, 0]], "relaxed_in": "r²SCAN+rVV10", "starting_structure": "a calculated one from the Alexandria database"}, "values": {"band_gap_eV": 0.0, "band_gap_with_spin_orbit_eV": 0.0}, "ground_state": {"method": "r²SCAN+rVV10", "program": "dft", "energy_above_hull_meV_per_atom": 24, "band_gap_eV": 0.0, "band_gap_with_spin_orbit_eV": 0.0, "magnetic_order": "none"}, "notes_on_the_results": {"notes": ["When HSE06 is made self-consistent with spin–orbit coupling, there is still no gap."]}, "run_times": {"this_property": ["HSE06 single point with band energies (12 atoms, 60 k-points, bands at 11 k-points): 48 s on 16 vCPUs (AMD EPYC).", "r²SCAN+SOC single point with band energies (12 atoms, 100 k-points, with a search for the band edges over many further k-points): 40 s on 16 vCPUs (AMD EPYC).", "HSE06+SOC single point with band energies (12 atoms, 60 k-points, bands at 2 k-points): 4.0 min on 32 vCPUs (AMD EPYC).", "r²SCAN single point (12 atoms, 30 k-points): 12 s on 4 vCPUs (AMD EPYC).", "r²SCAN single point (12 atoms, 256 k-points): 16 s on 16 vCPUs (AMD EPYC).", "r²SCAN single point with band energies (12 atoms, 135 k-points, bands at 209 k-points): 20 s on 16 vCPUs (AMD EPYC).", "Together these used 2.7 vCPU-hours."]}}